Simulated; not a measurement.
{"formula": "Mg3Se2S", "space_group": "Immm", "property": "orbital make-up of the electronic states", "method": {"name": "r²SCAN, with Löwdin's projections of the states", "program": "our DFT code", "known_error": "In our tests on 61 crystals, our DFT code and VASP agreed within 0.05 eV on a centre and 1 point on a share nine times in ten, but another choice of orbitals often changes a share by 10 to 60% of itself, and typically moves a centre by 0.1 eV, or by 0.3 for an early metal's d and 0.7 for a metal's p."}, "notes": ["Our DFT code projects the states on free atoms' orbitals, made orthogonal by Löwdin's method, and our own script averages over energy, so counts and shares are approximate.", "A shell's centre is the mean energy of the middle 80% of its filled states, over all its element's atoms, and its marks are the means around their 10% and 90% points. Its count includes its share of the bonds, so a formally empty shell has one too.", "Energies are from the valence-band top, and states are counted down to −17 eV. A shell may have gaps between its marks, so its centre is a mean and needn't be a level. Weight in a distant band can pull a mark far out, and the centre too.", "The shares of the highest filled and the lowest empty state are means over any states that are degenerate with them. Those within 0.3 eV can differ, since a flatter band nearby can outweigh that state.", "These states are calculated without spin–orbit coupling, which would split Se 4p.", "The remaining notes are on the crystal's structure and ground state.", "The gap in r²SCAN is typically 20 to 30% too narrow, by our tests."], "caution": "Some of these results are doubtful; see the notes after them.", "values": {"filled_shells": {"Se 4p": {"electrons_per_atom": 5.4, "centre_eV": -2.07, "lower_mark_eV": -4.1, "upper_mark_eV": -0.6}, "S 3p": {"electrons_per_atom": 5.5, "centre_eV": -2.43, "lower_mark_eV": -4.2, "upper_mark_eV": -0.8}}, "shares_within_0.3_eV_of_the_valence_band_top_percent": {"Se 4p": 80, "S 3p": 19, "the rest": 2}, "shares_within_0.3_eV_of_the_conduction_band_bottom_percent": {"Se 4p": 2, "S 3p": 1, "the rest": 97}, "shares_of_the_highest_filled_state_percent": {"Se 4p": 90, "S 3p": 8, "the rest": 1}, "shares_of_the_lowest_empty_state_percent": {"the rest": 100}}, "structure": {"cell": {"a": 3.803, "b": 5.39, "c": 11.43}, "sites": [["Mg", "2a", 0, 0, 0], ["Mg", "4i", 0, 0, 0.3417], ["Se", "4j", 0.5, 0, 0.1672], ["S", "2d", 0.5, 0, 0.5]], "relaxed_in": "r²SCAN", "starting_structure": "a calculated one from the Alexandria database"}, "ground_state": {"method": "r²SCAN", "program": "our DFT code", "energy_above_hull_meV_per_atom": 18, "magnetic_order": "none"}, "notes_on_the_results": {"notes": ["The rest of the states lies in shells that aren't named, such as most elements' outer s, or in no orbital, as between the atoms. At the conduction-band bottom it is so large that the named shells are a poor description. Most metals' empty p shells aren't projected on, so their neighbours' counts and shares take in part of that weight."]}, "run_times": {"this_property": ["Our DFT code, r²SCAN single point with density of states (6 atoms, 7×7×7 k-mesh, 15×15×15 k-mesh for the density of states): 12 s on 16 vCPUs (AMD EPYC)."]}}